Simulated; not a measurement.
{"formula": "Na3Ni(AsO4)(CO3)", "space_group": "P2_1/m", "property": "relaxed structure and formation energy", "method": {"name": "r²SCAN+U (U = 2.4 eV on Ni)", "program": "dft", "known_error": "On oxides and halides with a U in our tests, it missed measured formation enthalpies by 0.03 eV per atom and volumes by 1% on average. Its competing phases and elements may have used any of our builds. Put on one zero, their energies agreed within 0.13 meV per atom in nine of ten, but about one magnetic run in fifty ended in another state."}, "notes": ["A learned potential took the relaxation's first steps, and DFT finished it. No distortion of lower symmetry was looked for, except any that an order of spins or orbitals brings, so the crystal may be unstable against one.", "The hull is built from a list of measured and predicted phases of these elements, in the same method. Most of those were relaxed by a learned potential and then loosely by DFT, which in a few left the potential's cell as it was.", "The energies of the metals with a U, and of O₂, F₂ and Cl₂, each have a shift that is fitted to measured formation enthalpies.", "A label such as Na1 counts that element's sites, in the structure's order.", "Our list of phases has no other structure of this formula, so none was compared.", "The relaxed crystal is itself among the listed phases, one from the Materials Project.", "Its gap is called direct or indirect in the zone of the magnetic cell, which is twice as large as the crystal's primitive cell and folds its bands.", "In our tests on oxides of divalent Mn or Ni, the gap in r²SCAN with a U was mostly too narrow, by up to 1.8 eV.", "r²SCAN+U can choose the wrong magnetic order, or give one to a crystal that really has none."], "values": {"formation_energy_eV_per_atom": -1.803, "energy_above_hull_meV_per_atom": 0, "band_gap_eV": 4.03, "gap_is_direct": true, "least_direct_gap_eV": 4.03, "density_g_per_cm3": 3.49, "volume_Å3_per_atom": 11.95, "magnetic_order": "antiferromagnetic", "kind_of_order_is_decided_in_this_method": true, "net_moment_μB_per_formula_unit": 0.0, "dimensions_of_bonding": 3, "is_polar": false, "nearest_neighbours_Å": {"C–O": 1.28, "As–O": 1.68, "Ni–O": 2.02, "Na–O": 2.27}, "neighbours": {"Na1": "6 O at 2.33 to 2.70 Å", "Na2": "7 O at 2.27 to 2.79 Å", "Ni": "6 O at 2.02 to 2.27 Å [NiO₆ octahedron, uneven bonds, angles 60 to 119°]", "C": "3 O (1 at 1.28 and 2 at 1.29 Å)", "As": "4 O (1 at 1.68 and 3 at 1.70 Å) [AsO₄ tetrahedron, angles 103 to 114°]", "O1 and O3": "1 As at 1.68 to 1.70 Å, 1 Ni at 2.02 to 2.04 Å (As–O–Ni 122 to 137°) and 2 Na at 2.27 to 2.46 Å", "O2": "1 C at 1.29 Å, 1 Ni at 2.27 Å and 3 Na (2 at 2.41 and 1 at 2.50 Å)", "O4": "1 C at 1.28 Å and 4 Na (2 at 2.31, 1 at 2.44 and 1 at 2.70 Å)", "O5": "1 C at 1.29 Å, 1 Ni at 2.12 Å and 3 Na (1 at 2.33 and 2 at 2.63 Å)", "O6": "1 As at 1.70 Å, 1 Ni at 2.07 Å (As–O–Ni 133°) and 3 Na (1 at 2.43, 1 at 2.47 and 1 at 2.79 Å)"}, "shortest_distances_of_other_pairs_Å": {"Na–C": 2.83, "Na–Ni": 3.03, "Na–Na": 3.32}, "lowest_mixture_of_other_formulas": [{"formula": "NaNiAsO4", "space_group": "R-3", "share_of_atoms": 0.538, "formation_energy_eV_per_atom": -1.635, "structure_is_from": "the Materials Project"}, {"formula": "Na2CO3", "space_group": "C2/m", "share_of_atoms": 0.462, "formation_energy_eV_per_atom": -1.949, "structure_is_from": "the Materials Project"}], "energy_above_that_mixture_meV_per_atom": -23}, "structure": {"cell": {"a": 5.14, "b": 6.73, "c": 8.983, "beta": 90.77}, "sites": [["Na", "2e", 0.2302, 0.25, 0.0802], ["Na", "4f", 0.2496, 0.5036, 0.7402], ["Ni", "2e", 0.7832, 0.25, 0.6581], ["C", "2e", 0.7207, 0.25, 0.9402], ["As", "2e", 0.2972, 0.25, 0.417], ["O", "2e", 0.1524, 0.25, 0.5831], ["O", "2e", 0.5146, 0.25, 0.857], ["O", "2e", 0.6241, 0.25, 0.4483], ["O", "2e", 0.7058, 0.25, 0.0825], ["O", "2e", 0.9445, 0.25, 0.8765], ["O", "4f", 0.2195, 0.0534, 0.3072]], "relaxed_in": "r²SCAN+U (U = 2.4 eV on Ni)", "before_relaxation": {"source": "a calculated one from the Materials Project", "space_group": "P2_1/m", "cell": {"a": 5.254, "b": 6.851, "c": 9.078, "beta": 91.09}, "sites": [["Na", "2e", 0.2353, 0.25, 0.0797], ["Na", "4f", 0.2501, 0.5051, 0.7398], ["Ni", "2e", 0.7847, 0.25, 0.6576], ["C", "2e", 0.724, 0.25, 0.9392], ["As", "2e", 0.2954, 0.25, 0.4178], ["O", "2e", 0.1509, 0.25, 0.5849], ["O", "2e", 0.5215, 0.25, 0.8541], ["O", "2e", 0.6217, 0.25, 0.4495], ["O", "2e", 0.7064, 0.25, 0.0812], ["O", "2e", 0.9463, 0.25, 0.8774], ["O", "4f", 0.2177, 0.0532, 0.3068]]}}, "notes_on_the_results": {"notes": ["Through its 6 O, Na1 shares edges with 6 Na, 2 C and 1 As, and corners with 2 Na (Na–O–Na 179°) and 4 Ni. Through its 7 O, Na2 shares faces with 1 Na and 1 Ni, edges with 4 Na, 1 Ni and 1 As, and corners with 2 Na, 1 Ni, 3 C and 2 As. Through its 6 O, Ni shares faces with 2 Na, edges with 2 Na and 1 C, and corners with 6 Na and 4 As. Through its 3 O, C shares edges with 2 Na and 1 Ni, and corners with 6 Na. Through its 4 O, As shares edges with 3 Na, and corners with 4 Na and 4 Ni.", "The formation energy is relative to bcc Na, Ni's fitted energy, graphite, black As (not its usual form) and O₂'s fitted energy.", "Occupations of the d shells' natural orbitals, out of 1 for each spin, with U = 2.4 eV on Ni: Ni, majority 1.00 × 4, 0.99 and minority 1.00 × 2, 0.99, 0.14, 0.12."]}, "run_times": {"relaxation_and_ground_state": ["The learned potential PET-OMat, first guess at the structure, which DFT may not use (26 atoms): 12 s on 4 vCPUs (AMD EPYC).", "r²SCAN+U single point, 15 runs (spin-polarised): from 5 s (52 atoms, 18 k-points, light settings) to 64 s (52 atoms, 60 k-points) on 16 vCPUs, summing to 3.6 min.", "r²SCAN+U single point (26 atoms, 36 k-points, light settings): 13 s on 4 vCPUs (Intel Xeon).", "r²SCAN+U relaxation (26 atoms, 36 k-points, spin-polarised, 7 steps): 23 s on 16 vCPUs (AMD EPYC).", "r²SCAN+U single point with band energies, 2 runs (52 atoms, 60 k-points, spin-polarised): 73 s (bands at 88 k-points) and 1.7 min (bands at 41 k-points) on 16 vCPUs.", "Together these used 1.9 vCPU-hours."]}}